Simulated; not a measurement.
{"formula": "C8H7BrN2", "space_group": "P2_1/c", "property": "refractive index and optical absorption", "method": {"name": "r²SCAN+rVV10 by independent particles, moved to HSE06's gap, without excitons, local fields, phonons or spin–orbit coupling", "program": "dft", "known_error": "In our tests on three crystals of molecules or rare-gas atoms the refractive index was 6 to 9% too high, partly because their relaxed cells are denser than the measured ones."}, "notes": ["Local fields, which are strong in a molecule or a molecular ion, would lower the index most along its bonds, and can halve the birefringence.", "The onsets rest on HSE06's gap, which is too narrow in such crystals, and leave out excitons, which lower a real edge and so take back much of that error, or reverse it. In our two tests, that gap lay 0.3 and 0.4 eV above the measured edge of absorption.", "Coordinates of k are in the reciprocal axes of the conventional cell.", "The remaining notes are on the crystal's structure and ground state.", "In a crystal of molecules, the gap in r²SCAN+rVV10 was typically 35 to 45% narrower than by G₀W₀ in our tests."], "structure": {"cell": {"a": 3.863, "b": 17.733, "c": 11.13, "beta": 90.51}, "sites": [["C", "4e", 0.0602, 0.1524, 0.048], ["C", "4e", 0.0782, 0.6492, 0.6998], ["C", "4e", 0.0922, 0.0914, 0.8559], ["C", "4e", 0.1147, 0.7126, 0.5069], ["C", "4e", 0.1633, 0.0918, 0.9804], ["C", "4e", 0.3537, 0.7266, 0.1619], ["C", "4e", 0.3879, 0.6863, 0.0567], ["C", "4e", 0.4457, 0.1116, 0.4603], ["H", "4e", 0.1084, 0.1544, 0.1439], ["H", "4e", 0.1363, 0.6535, 0.795], ["H", "4e", 0.2573, 0.1146, 0.5326], ["H", "4e", 0.2975, 0.045, 0.0223], ["H", "4e", 0.3123, 0.0929, 0.3788], ["H", "4e", 0.3624, 0.569, 0.0141], ["H", "4e", 0.4355, 0.7169, 0.2534], ["N", "4e", 0.1802, 0.7085, 0.6307], ["N", "4e", 0.2413, 0.7237, 0.9619], ["Br", "4e", 0.2401, 0.0092, 0.7607]], "relaxed_in": "r²SCAN+rVV10", "starting_structure": "a measured one from the Crystallography Open Database"}, "values": {"refractive_index_at_long_wavelengths": 1.85, "electronic_permittivity": 3.43, "refractive_index_at_589_nm": 1.92, "refractive_index_at_589_nm_by_polarisation": {"at 8° from a": 1.71, "nearly perpendicular to the ab plane": 1.92, "along b": 2.11}, "birefringence_at_long_wavelengths": 0.337, "birefringence_at_589_nm": 0.398, "abbe_number": 16, "onset_of_direct_absorption_at_1_per_μm_eV": 3.82, "onset_above_band_gap_eV": 0.01, "onset_of_direct_absorption_at_10_per_μm_eV": 3.87, "direct_absorption_at_589_nm_per_μm": 0, "efficiency_of_an_ideal_solar_cell_0.5_μm_thick_by_direct_absorption_percent": 0.2}, "ground_state": {"method": "r²SCAN+rVV10", "program": "dft", "energy_above_hull_meV_per_atom": 285, "magnetic_order": "none"}, "notes_on_the_results": {"notes": ["Every transition is moved up by 0.71 eV, which makes the least direct gap 3.81 eV, as in HSE06. That is also its band gap.", "The transition across r²SCAN+rVV10's least direct gap, at the zone-boundary point k = (0.5, 0, 0), is weak: its Kane energy 2|p|²/m is 0.14 eV, as a mean over polarisations. The first transition at that point whose mean Kane energy is 1 eV or more lies 0.10 eV higher. But absorption is strong just above that gap, so the transition across the least direct gap doesn't describe the edge.", "Some polarisation reaches 1 per μm at 3.81 eV, and at 4.07 eV all of them do, a spread of 0.27 eV. The first polarisation lies at 36° from c and the last at 23° from a, 76° apart.", "Up to 11 eV, the mean ε₂, smoothed by 0.1 eV, has peaks of 4.4 at 5.0 eV, 3.4 at 5.6 eV, 1.3 at 7.0 eV and 3.2 at 9.3 eV."]}, "run_times": {"this_property": ["HSE06 single point with band energies (72 atoms, 10 k-points, bands at 6 k-points): 37 s on 32 vCPUs (Intel Xeon).", "r²SCAN+rVV10 single point with independent-particle optics (72 atoms, 24 k-points, 12-point k-mesh for the optics, 292 bands, k·p interpolation between the k-points): 1.7 min on 16 vCPUs (Intel Xeon).", "r²SCAN+rVV10 single point with independent-particle optics (72 atoms, 24 k-points, 1 k-point for the optics, 102 empty bands): 60 s on 16 vCPUs (Intel Xeon).", "Together these used 63 vCPU-minutes."]}}